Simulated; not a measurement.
{"material": "amorphous As₅₀Se₃₄Te₁₆", "nominal_atomic_percent": {"As": 50.0, "Se": 34.0, "Te": 16.0}, "how_its_cells_were_made": "A learned potential (a NEP) cooled 6 melts of about 100 atoms (starting temperature 1200 K) at 0.7 K/ps, under 0.3 GPa, and another, PET-MAD, annealed them. VASP, in r²SCAN+rVV10 without spin, then relaxed each glass's atoms and volume at 0 K. The melts were cooled under a load, which was chosen to bring six trial glasses near their measured densities. So fast a quench leaves more disorder than a real glass has, and the composition may really crystallise or unmix.", "cell": "Number 4 of 6. One cell's values scatter about the glass's.", "atoms_in_the_cell": {"As": 50, "Se": 34, "Te": 16}, "structure": {"method": "A learned potential's quench, last relaxed in r²SCAN+rVV10 by our DFT code.", "cubic_cell_side_angstrom": 14.359, "positions_angstrom": {"As": [[13.47, 9.98, 11.26], [8.94, 0.05, 11.43], [8.24, 7.19, 3.58], [1.16, 0.75, 7.04], [3.23, 7.25, 6.22], [12.16, 1.16, 7.48], [2.67, 3.43, 12.62], [4.39, 4.97, 1.19], [7.4, 14.16, 9.52], [5.12, 5.9, 10.05], [10.82, 6.07, 1.32], [8.83, 6.57, 14.28], [1.68, 6.75, 9.38], [6.2, 9.76, 10.47], [13.0, 13.89, 0.88], [13.97, 13.54, 9.83], [13.55, 7.5, 2.17], [4.12, 2.77, 4.15], [13.19, 6.34, 13.11], [11.38, 2.4, 5.09], [9.41, 6.17, 10.28], [9.3, 5.01, 2.98], [7.23, 2.13, 8.76], [12.45, 9.03, 0.47], [12.57, 1.69, 1.98], [12.63, 4.31, 3.98], [2.04, 10.35, 4.82], [7.53, 3.35, 12.16], [0.34, 3.52, 5.08], [5.68, 2.84, 10.52], [2.55, 10.99, 11.65], [8.24, 12.47, 6.45], [11.16, 9.76, 6.2], [7.23, 1.34, 5.29], [3.93, 4.9, 6.93], [8.27, 10.19, 7.58], [11.18, 5.02, 7.29], [0.03, 10.56, 0.78], [7.39, 1.07, 13.1], [12.36, 8.49, 9.54], [13.28, 2.68, 12.71], [6.4, 11.93, 13.57], [14.08, 2.79, 7.39], [6.47, 2.69, 3.26], [9.91, 11.33, 0.15], [4.2, 7.1, 2.62], [5.18, 0.85, 11.97], [4.93, 11.55, 6.54], [2.13, 13.43, 12.21], [6.0, 13.88, 4.12]], "Se": [[1.74, 0.27, 9.36], [9.61, 3.49, 6.28], [0.99, 7.25, 7.15], [1.24, 8.94, 2.03], [3.11, 5.6, 13.56], [6.04, 9.46, 7.19], [0.93, 10.68, 9.81], [5.61, 1.49, 7.04], [3.75, 0.39, 4.19], [11.69, 10.55, 8.45], [7.79, 11.74, 1.21], [6.64, 0.6, 2.06], [3.75, 7.95, 9.56], [10.71, 7.99, 11.27], [10.86, 10.09, 2.01], [4.4, 2.21, 13.81], [12.49, 1.12, 9.96], [2.62, 11.21, 7.04], [6.08, 5.53, 7.91], [8.27, 10.83, 9.91], [11.95, 6.16, 5.29], [10.62, 13.65, 0.53], [0.9, 2.47, 14.05], [2.8, 3.46, 2.22], [14.11, 13.41, 12.26], [9.33, 13.7, 8.16], [13.57, 13.67, 6.77], [7.61, 8.02, 1.42], [2.39, 6.43, 4.07], [2.66, 4.53, 8.94], [7.21, 6.89, 11.06], [6.91, 9.71, 12.83], [1.45, 12.38, 3.64], [14.32, 5.67, 0.79]], "Te": [[0.16, 1.27, 3.71], [10.51, 12.12, 5.21], [4.16, 11.04, 0.27], [9.48, 6.96, 7.78], [7.85, 4.31, 0.9], [14.01, 4.69, 11.23], [9.78, 2.51, 10.99], [13.45, 9.54, 4.98], [13.33, 11.9, 2.97], [11.09, 3.97, 14.0], [0.61, 8.31, 12.64], [5.93, 6.09, 4.33], [2.71, 13.34, 0.42], [4.61, 11.91, 10.29], [4.57, 10.85, 4.0], [10.2, 1.14, 3.13]]}}, "density": {"method": "The volume that VASP's r²SCAN+rVV10 gave after the learned potential's quench.", "known_error": "It was about 4% under the measured density in 32 chalcogenide glasses and films.", "g_per_cm3": 4.75}, "thermal_conductivity": {"method": "Calculated by the harmonic theory of Allen and Feldman, in r²SCAN+rVV10 without spin, by our plane-wave PAW DFT code. That relaxed the cell's atoms again at its volume, to 0.003 eV/Å, and found its force constants by perturbation theory, at 300 eV and Γ. They were interpolated to 4×4×4 wavevectors, with the long-ranged forces of the Born charges. A mode's diffusivity sums its couplings to the others by the heat flux, and we gave that sum's delta function a Gaussian's standard deviation of 0.37 meV, which is four spacings of the lower half of the modes. The modes have Bose–Einstein statistics, and the structure is frozen at every temperature. Anharmonicity, the long free paths of sound waves, any electrons' heat and a film's interfaces are left out.", "known_error": "It usually reads low, and it failed its check on changes. For about 35 chalcogenide glasses and films at room temperature, it gave a median of about 0.75 of the measured value, and 0.6 to 1.15 for eight in ten. Most bulk selenides read about 0.7, as did Ge₂Sb₂Te₅, the best-measured film, while one laboratory's films and two Te-rich glasses mostly read high. It followed the changes among bulk Ge–Ga–Se glasses, but among like tellurides it did worse than assuming none. Other temperatures are unchecked, and many such glasses soften or crystallise below 600 K.", "cautions": ["Some of these results are doubtful; see the notes after them."], "at_300_k_w_per_m_k": 0.134, "along_x_y_and_z_at_300_k_w_per_m_k": [0.143, 0.113, 0.147], "by_temperature_w_per_m_k": {"100 K": 0.122, "150 K": 0.129, "200 K": 0.132, "250 K": 0.133, "300 K": 0.134, "400 K": 0.135, "500 K": 0.135, "600 K": 0.136}, "notes_on_the_results": {"cautions": ["In this cell, some interpolated modes away from Γ are imaginary, and are left out."]}}, "dielectric_response": {"method": "Perturbation theory in r²SCAN+rVV10 by our DFT code, on one shifted k-point, with the ions' part from the harmonic modes at Γ. One soft mode can dominate that part in a cell.", "known_error": "These weren't checked against measurements, and defect levels in a quenched cell's gap can inflate them. In 99 chalcogenide cells the electronic constant was a median 6% above that of a method in VASP, and the static one 9%. In this cell, the program warned that the k-points may be too few for this response.", "electronic_dielectric_constant": 11.0, "static_dielectric_constant": 15.8, "mean_born_charges_e": {"As": 1.04, "Se": -1.28, "Te": -0.55}}, "run_times": ["r²SCAN+rVV10 relaxation, perturbation theory with a field and Allen–Feldman sums in our DFT code (100 atoms): 1,106 s on 16 vCPUs (AMD EPYC)."]}